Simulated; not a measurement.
{"formula": "YNb2Ga2", "space_group": "I4/mmm", "property": "Bader charges", "method": {"name": "r²SCAN, with Bader's analysis of the density", "program": "our DFT code", "known_error": "In our tests on over 100 crystals, our DFT code's and VASP's mean charges of an element differed by 0.01 e in the median, and by about 0.3 e at most, in perchlorates, where our DFT code's match a calculation with all the electrons."}, "notes": ["A Bader charge is not an oxidation state: in a salt it's usually smaller, and in an alloy it also counts how the atoms share the space.", "Our own script averages the atoms' charges, and gives any maximum of the density on a bond between two like atoms of a non-metal or metalloid to those atoms.", "Electrons between the atoms, as in an electride, count as an atom's unless the density has a maximum there."], "structure": {"cell": {"a": 3.97, "c": 12.453}, "sites": [["Y", "2a", 0, 0, 0], ["Nb", "4d", 0, 0.5, 0.25], ["Ga", "4e", 0, 0, 0.4015]], "relaxed_in": "r²SCAN", "starting_structure": "a calculated one from the Alexandria database"}, "values": {"mean_charges_e": {"Y": 1.65, "Nb": 0.32, "Ga": -1.14}, "mean_basin_volumes_Å3": {"Y": 16.1, "Nb": 19.1, "Ga": 21.9}}, "ground_state": {"method": "r²SCAN", "program": "our DFT code", "energy_above_hull_meV_per_atom": 85, "magnetic_order": "none"}, "run_times": {"this_property": ["Our DFT code, r²SCAN single point with Bader charges (5 atoms, 972 k-points): 12 s on 4 vCPUs (AMD EPYC)."]}}